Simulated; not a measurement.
{"formula": "Sr3Rh2Zn2", "space_group": "Pbcm", "property": "relaxed structure and formation energy", "method": {"name": "r²SCAN", "program": "dft", "known_error": "On alloys and other crystals with few anions or none in our tests, it missed measured formation enthalpies by 0.05 eV per atom and volumes by 1.5% on average. Its competing phases and elements may have used any of our builds. Put on one zero, their energies agreed within 0.13 meV per atom in nine of ten, but about one magnetic run in fifty ended in another state."}, "notes": ["A learned potential took the relaxation's first steps, and DFT finished it. No distortion of lower symmetry was looked for, except any that an order of spins or orbitals brings, so the crystal may be unstable against one.", "The hull is built from a list of measured and predicted phases of these elements, in the same method. Most of those were relaxed by a learned potential and then loosely by DFT, which in a few left the potential's cell as it was.", "In our tests the cohesive energies of 22 transition metals missed by 0.4 eV per atom on average, and a compound carries its elements' errors in proportion.", "The states at the Fermi level are averaged over about 0.1 eV.", "A label such as Sr1 counts that element's sites, in the structure's order.", "The formation energy is relative to fcc Sr (ferromagnetic in r²SCAN, unlike the real metal; the moments lower that metal by about 8 meV per Sr atom), fcc Rh and hcp Zn.", "Our list of phases has no other structure of this formula, so none was compared."], "structure": {"cell": {"a": 6.015, "b": 8.161, "c": 14.112}, "sites": [["Sr", "4d", 0.1303, 0.2466, 0.25], ["Sr", "8e", 0.3557, 0.6034, 0.5959], ["Rh", "8e", 0.1392, 0.5274, 0.0903], ["Zn", "4c", 0.0952, 0.25, 0], ["Zn", "4d", 0.3241, 0.5872, 0.25]], "relaxed_in": "r²SCAN", "before_relaxation": {"source": "a calculated one from the Alexandria database", "space_group": "Pbcm", "cell": {"a": 6.046, "b": 8.214, "c": 14.245}, "sites": [["Sr", "4d", 0.1278, 0.2474, 0.25], ["Sr", "8e", 0.3559, 0.6035, 0.5963], ["Rh", "8e", 0.1394, 0.5279, 0.0911], ["Zn", "4c", 0.0994, 0.25, 0], ["Zn", "4d", 0.3308, 0.5891, 0.25]]}}, "values": {"formation_energy_eV_per_atom": -0.356, "energy_above_hull_meV_per_atom": 34, "cohesive_energy_eV_per_atom": 3.1, "band_gap_eV": 0.0, "states_at_fermi_level_per_eV_per_atom": 0.44, "unenhanced_sommerfeld_coefficient_mJ_per_K2_per_mol_of_atoms": 1.04, "density_g_per_cm3": 5.75, "volume_Å3_per_atom": 24.74, "magnetic_order": "none", "dimensions_of_bonding": 3, "is_polar": false, "nearest_neighbours_Å": {"Rh–Zn": 2.56, "Sr–Rh": 3.0, "Sr–Zn": 3.01}, "neighbours": {"Sr1": "5 Zn (1 at 3.01, 1 at 3.03 and 3 at 3.53 Å), 4 Rh (2 at 3.21 and 2 at 3.30 Å) and 4 Sr at 3.84 Å", "Sr2": "4 Rh at 3.00 to 3.28 Å, 5 Zn at 3.26 to 3.76 Å and 4 Sr (1 at 3.61, 1 at 3.63 and 2 at 3.84 Å)", "Rh": "3 Zn (1 at 2.56, 1 at 2.61 and 1 at 2.63 Å), 6 Sr at 3.00 to 3.30 Å and 1 Rh at 3.08 Å", "Zn1": "4 Rh (2 at 2.61 and 2 at 2.63 Å) and 8 Sr at 3.26 to 3.76 Å", "Zn2": "2 Rh at 2.56 Å (123° apart) and 7 Sr at 3.01 to 3.53 Å"}, "lowest_mixture_of_other_formulas": [{"formula": "Sr2RhZn", "space_group": "R3m", "share_of_atoms": 0.571, "formation_energy_eV_per_atom": -0.373, "structure_is_from": "Alexandria"}, {"formula": "SrRhZn", "space_group": "P4/nmm", "share_of_atoms": 0.429, "formation_energy_eV_per_atom": -0.412, "structure_is_by_analogy": true}], "energy_above_that_mixture_meV_per_atom": 34}, "notes_on_the_results": {"notes": ["No lower state came from starting with parallel or opposed spins."]}, "run_times": {"relaxation_and_ground_state": ["The learned potential PET-MAD, first guess at the structure, which DFT may not use (28 atoms): 14 s on 4 vCPUs (AMD EPYC).", "r²SCAN single point (28 atoms, 18 k-points, spin-polarised): 3.6 min on 4 vCPUs (Intel Xeon).", "r²SCAN single point, 10 runs: from 12 s (28 atoms, 48 k-points, light settings) to 64 s (28 atoms, 48 k-points, spin-polarised, light settings) on 16 vCPUs (Intel Xeon), summing to 6.7 min.", "r²SCAN relaxation (28 atoms, 60 k-points, 4 steps): 42 s on 16 vCPUs (Intel Xeon).", "r²SCAN single point with band energies (28 atoms, 105 k-points, bands at 84 k-points): 69 s on 16 vCPUs (Intel Xeon).", "Together these used 2.5 vCPU-hours."]}}